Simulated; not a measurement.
{"formula": "Ba2Cr2OSe2F2", "space_group": "I4/mmm", "property": "electric field gradients and quadrupole couplings", "method": {"name": "r²SCAN", "program": "dft", "known_error": "In our tests on 74 crystals, none a known magnet or with a U, 83 quadrupole couplings lay typically 10% from the measured ones, but small ones can be far off, and in four salts with nearly degenerate d orbitals Fe's Mössbauer splittings were mostly 1.6 to 3 times too large."}, "notes": ["The gradients are for atoms at rest. Vzz is the tensor's principal value of largest size. A coupling is the size of eQVzz/h, for the isotope's tabulated quadrupole moment Q (Stone, IAEA, INDC(NDS)-0833, 2021).", "The gradients are those of the magnetic state, whose order, uneven filling of the orbitals or slight distortion can give a site a gradient or an asymmetry that the structure's symmetry forbids. Where it makes a site's atoms differ, the largest is given. An NQR line leaves out the hyperfine field of that order, which would split it.", "The remaining notes are on the crystal's structure and ground state.", "Without a U, r²SCAN can turn an insulating oxide or halide with moments into a metal.", "r²SCAN can give a metal moments that are too large, or that the real one lacks, and can choose the wrong order.", "r²SCAN puts the magnetic metals Cr, Fe and Co too low in energy beside many of their compounds, so this crystal's energy above the hull may be too high."], "caution": "Some of these results are doubtful; see the notes after them.", "structure": {"cell": {"a": 4.17, "c": 20.024}, "sites": [["Ba", "4e", 0, 0, 0.1705], ["Cr", "4c", 0, 0.5, 0], ["O", "2a", 0, 0, 0], ["Se", "4e", 0, 0, 0.4099], ["F", "4d", 0, 0.5, 0.25]], "relaxed_in": "r²SCAN", "starting_structure": "a calculated one from the Open Quantum Materials Database"}, "values": {"sites": {"Ba": {"Vzz_1e21_V_per_m2": -1.22, "asymmetry": 0.0, "isotope": "137Ba", "quadrupole_coupling_size_MHz": 6.94, "highest_NQR_line_MHz": 3.47}, "Cr": {"Vzz_1e21_V_per_m2": 6.06, "asymmetry": 0.13, "isotope": "53Cr", "quadrupole_coupling_size_MHz": 22.0, "highest_NQR_line_MHz": 11.0}, "O": {"Vzz_1e21_V_per_m2": -6.75, "asymmetry": 0.0, "Vzz_axis": "along c", "isotope": "17O", "quadrupole_coupling_size_MHz": 4.18, "highest_NQR_line_MHz": 1.25}, "Se": {"Vzz_1e21_V_per_m2": -0.91, "asymmetry": 0.0}, "F": {"Vzz_1e21_V_per_m2": 1.21, "asymmetry": 0.0}}}, "ground_state": {"method": "r²SCAN", "program": "dft", "energy_above_hull_meV_per_atom": 52, "magnetic_order": "antiferromagnetic"}, "notes_on_the_results": {"notes": ["By Löwdin's projections, O's p orbital along the axis of Vzz holds 1.80 electrons, and the two across it 1.65 each on average. These counts move charge from anions to cations, so they compare only between sites with like neighbours, and to about 0.03 electron. In our tests an imbalance of under 0.2 electron followed the gradient poorly.", "At Ba, Cr, Se and F, a coarser mesh of k-points may change the gradient by up to a quarter, or by 0.04 × 10²¹ V/m² where it is small."]}, "run_times": {"this_property": ["r²SCAN single point with electric field gradients, 2 runs (9 atoms, spin-polarised): 39 s (1,125 k-points) and 84 s (2,304 k-points) on 16 vCPUs (AMD EPYC).", "r²SCAN single point (9 atoms, 576 k-points, spin-polarised): 34 s on 16 vCPUs (AMD EPYC).", "Together these used 42 vCPU-minutes."]}}